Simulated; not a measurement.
{"formula": "CuV2O6", "space_group": "P-1", "property": "relaxed structure and formation energy", "method": {"name": "r²SCAN", "program": "dft", "known_error": "On oxides and halides in our tests, it missed measured formation enthalpies by 0.07 eV per atom and volumes by 1% on average. Its competing phases and elements may have used one too. Put on one zero, their energies agreed within 0.13 meV per atom in nine of ten, but about one magnetic run in fifty ended in another state."}, "notes": ["The hull is built from a list of measured and predicted phases of these elements, in the same method. Most of those were relaxed by a learned potential and then loosely by DFT, which in a few left the potential's cell as it was.", "In our tests the cohesive energies of 22 transition metals missed by 0.4 eV per atom on average, and a compound carries its elements' errors in proportion.", "A label such as O1 counts that element's sites, in the structure's order.", "The formation energy is relative to fcc Cu, bcc V and O₂ molecules.", "r²SCAN can choose the wrong magnetic order, or give one to a crystal that really has none."], "caution": "Some of these results are doubtful; see the notes after them.", "structure": {"cell": {"a": 3.592, "b": 4.904, "c": 6.68, "alpha": 77.59, "beta": 86.51, "gamma": 73.87}, "sites": [["Cu", "1a", 0, 0, 0], ["V", "2i", 0.2122, 0.5481, 0.681], ["O", "2i", 0.0808, 0.8652, 0.752], ["O", "2i", 0.2856, 0.2826, 0.8877], ["O", "2i", 0.2734, 0.4686, 0.3986]], "relaxed_in": "r²SCAN", "before_relaxation": {"source": "a calculated one from the Materials Project", "space_group": "P-1", "cell": {"a": 3.654, "b": 4.968, "c": 6.796, "alpha": 76.73, "beta": 85.37, "gamma": 74}, "sites": [["Cu", "1a", 0, 0, 0], ["V", "2i", 0.1989, 0.5609, 0.676], ["O", "2i", 0.0669, 0.8799, 0.7492], ["O", "2i", 0.2695, 0.2906, 0.884], ["O", "2i", 0.2852, 0.4451, 0.4059]]}}, "values": {"formation_energy_eV_per_atom": -2.123, "energy_above_hull_meV_per_atom": 0, "cohesive_energy_eV_per_atom": 5.49, "band_gap_eV": 1.35, "gap_is_direct": false, "least_direct_gap_eV": 1.72, "density_g_per_cm3": 3.93, "volume_Å3_per_atom": 12.27, "magnetic_order": "ferromagnetic", "kind_of_order_is_decided_in_this_method": false, "net_moment_μB_per_formula_unit": 1.0, "dimensions_of_bonding": 3, "is_polar": false, "nearest_neighbours_Å": {"V–O": 1.66, "Cu–O": 1.89}, "neighbours": {"Cu": "6 O (2 at 1.89, 2 at 1.95 and 2 at 2.62 Å) [CuO₄ square]", "V": "5 O (2 at 1.66, 2 at 1.88 and 1 at 1.99 Å, the nearest two 109° apart)", "O1": "1 V at 1.66 Å and 1 Cu at 1.89 Å (V–O–Cu 137°)", "O2": "1 V at 1.66 Å and 2 Cu at 1.95 and 2.62 Å", "O3": "3 V (2 at 1.88 and 1 at 1.99 Å)"}, "shortest_distances_of_other_pairs_Å": {"V–V": 3.11, "Cu–V": 3.29, "Cu–Cu": 3.59}, "lowest_mixture_of_other_formulas": [{"formula": "Cu2V2O7", "space_group": "C2/c", "share_of_atoms": 0.611, "formation_energy_eV_per_atom": -1.888, "structure_is_from": "the Materials Project"}, {"formula": "V2O5", "space_group": "P4/n", "share_of_atoms": 0.389, "formation_energy_eV_per_atom": -2.478, "structure_is_from": "our own calculations"}], "energy_above_that_mixture_meV_per_atom": -5}, "notes_on_the_results": {"notes": ["DFT reaches this structure both by itself and after a learned potential has taken the relaxation's first steps. No distortion of lower symmetry was looked for, except any that an order of spins or orbitals brings, so the crystal may be unstable against one.", "Another state ties with parallel spins, which are shown by convention.", "The lowest orders that were compared lie within 1 meV per magnetic atom of each other, so in this method the crystal would order only below about 10 K, if at all, unless other pairs of spins couple more strongly.", "Through its 6 O, Cu shares edges with 2 Cu, and corners with 6 V. Through its 5 O, V shares edges with 2 V, and corners with 3 Cu and 2 V (V–O–V 146°).", "The V₂O₅ in the mixture lies 12 meV per atom below a measured form, which is in space group Pmmn (COD 2020756).", "Another structure of this formula, one from the Materials Project in space group C2/m, lies 8 meV per atom above the crystal.", "The magnetic order is undecided, since the lowest states are too close to rank with confidence.", "The gap depends on the order: in r²SCAN and on the same k-points, another state, with opposed spins and no net moment, has a gap that is 0.07 eV wider.", "The band gap runs from the top of the valence bands at the zone-boundary point k = (0.5, 0.5, 0) in the majority spin to the bottom of the conduction bands at a point near k = (0.2, 0.12, 0) in the other. The least direct gap within one spin lies at a point near k = (0.36, 0.25, 0.35). Here k is in the reciprocal axes of the conventional cell.", "Without a U, the gap in r²SCAN of a compound with moments on an open d shell can be several times too narrow."]}, "run_times": {"relaxation_and_ground_state": ["r²SCAN single point, 9 runs (9 atoms): from 5 s (105 k-points, light settings) to 36 s (378 k-points, spin-polarised) on 4 vCPUs, summing to 2.0 min.", "r²SCAN single point, 10 runs (spin-polarised): from 6 s (18 atoms, 48 k-points, light settings) to 15 s (36 atoms, 30 k-points, light settings) on 16 vCPUs (AMD EPYC), summing to 92 s.", "r²SCAN relaxation, 3 runs (9 atoms, spin-polarised): from 14 s (64 k-points, 6 steps) to 51 s (96 k-points, 11 steps) on 4 vCPUs, summing to 82 s.", "r²SCAN single point with band energies, 3 runs (9 atoms, 378 k-points, spin-polarised): from 10 s (bands at 60 k-points) to 16 s (bands at 278 k-points) on 16 vCPUs (AMD EPYC), summing to 41 s.", "Together these used 49 vCPU-minutes."]}}